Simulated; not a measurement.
{"formula": "Rb2PdF6", "space_group": "Fm-3m", "property": "point defect", "of": {"defect": "S on F's site"}, "method": {"name": "r²SCAN supercell at one k-point, searched from several starting structures in PBEsol, corrected for its size, and set against HSE06's band edges", "program": "VASP 6.6.1, with our DFT code for the band edges and the permittivity, our DFT code for the search for higher spins, and pydefect 0.10.1 for the correction", "known_error": "Twenty-four acceptors' levels were 0.26 eV from measured ones on average, and mostly too deep; formation energies were 0.5 eV off for Schottky and Frenkel pairs, nearly all in halides, and a like calculation of neutral oxygen vacancies was 0.8 eV off."}, "notes": ["Charges from +1 to −1 were calculated, in a supercell of 54 atoms whose images lie 10.5 Å apart. There, at one mean-value k-point, away from Γ, VASP relaxed eleven defect structures with PBEsol, and then, with r²SCAN, the best at each charge that the defect held. A relaxation stops, often at its first step in the second functional, once it is predicted to gain under 4 meV more in the first or 8 meV in the second, and that gain is counted. One that runs out of steps may have up to 50 meV left. The size correction (after Kumagai and Oba) uses a static permittivity of 4.9.", "The remaining notes are on the crystal's structure and ground state.", "In our tests on compounds of Rh, Ir, Pd, Pt or Au with oxygen or a halogen, the gap in r²SCAN was typically 30 to 50% narrower than HSE06's, which may itself be too wide."], "caution": "Some of these results are doubtful; see the notes after them.", "values": {"host_band_gap_eV": 4.61, "stable_charges": [1, 0, -1], "transition_levels": [{"charges": "+1/0", "above_valence_band_eV": 2.22, "below_conduction_band_eV": 2.39}, {"charges": "0/-1", "above_valence_band_eV": 4.15, "below_conduction_band_eV": 0.46}], "formation_energy_with_fermi_level_at_valence_band_top_eV": {"+1": -0.04, "0": 2.18, "-1": 6.33}, "formation_energy_with_fermi_level_in_mid_gap_eV": 2.18, "growth_for_these_energies": {"favours_the_defect": "most", "chemical_potentials_from_elements_at_0_K_eV": {"S": -0.31, "F": -2.21}, "in_equilibrium_with": ["solid PdS from the Materials Project", "solid Rb₂PdF₄ from OQMD", "solid RbSF₅ from the Materials Project"]}, "unpaired_electrons": {"+1": 2, "0": 1, "-1": 0}, "capture_of_a_carrier": {"charge_before": -1, "captures": "hole", "zero_phonon_line_eV": 4.15, "relaxation_energy_eV": 0.56, "mean_phonon_energy_meV": 41, "huang_rhys_factor": null, "classical_barrier_to_nonradiative_capture_eV": null, "emission_peak_if_radiative_eV": 3.6, "emission_width_at_300_K_eV": 0.44}}, "structure": {"cell": {"a": 8.538}, "sites": [["Rb", "8c", 0.25, 0.25, 0.25], ["Pd", "4a", 0, 0, 0], ["F", "24e", 0.2246, 0, 0]], "relaxed_in": "r²SCAN", "starting_structure": "a calculated one from the Materials Project"}, "ground_state": {"method": "r²SCAN", "program": "our DFT code", "energy_above_hull_meV_per_atom": 0, "magnetic_order": "none"}, "notes_on_the_results": {"notes": ["Aligned by the mean electrostatic potential, HSE06's valence-band top lies 1.32 eV below r²SCAN's, and its conduction-band bottom 0.54 eV above r²SCAN's, whose gap is 2.75 eV with the supercell's settings. Unless it is said below, a deep level stays put while those edges move, so its depth changes by that edge's shift.", "At a charge of −1, it has 1 Pd at 2.27 Å and 4 Rb at 3.19 Å, where F had 1 Pd at 1.92 Å and 4 Rb at 3.03 Å, and lies 0.6 Å off the site. At a charge of 0, with one unpaired electron and 81% of the atoms' spin on one S, it has 1 Pd at 2.24 Å and 1 Rb at 3.23 Å, where F had 1 Pd at 1.92 Å and 1 Rb at 3.03 Å, and lies 0.5 Å off the site. At a charge of +1, with two unpaired electrons and 75% of the atoms' spin on one S, it has 1 Pd at 2.24 Å and 2 F at 2.68 Å, where F had 1 Pd at 1.92 Å, and lies 0.8 Å off the site.", "Where a closed shell's last filled and first empty orbitals lay close in energy and were at least partly localised, our DFT code relaxed it in r²SCAN both without spin and as a triplet. For the charge of −1, where they lay 0.40 eV apart, the triplet puts an electron into the conduction band, and so isn't counted as a state of the defect; its total energy is 0.31 eV higher than the closed shell's. No state with opposed spins and no net moment was sought.", "At a charge of −1 the defect can capture a hole from the valence-band top, which frees 4.15 eV. The atoms then move, by 2.4 amu^½ Å in mass-weighted distance, and give 0.56 eV to phonons, so the emission peaks at 3.60 eV. Of that relaxation, 0.39 eV is the correction for the cell's size, mostly for the ions' polarisation beyond it. The motion and its forces are only those within the cell. By the forces that set off that motion, the phonons' mean energy is 41 meV. That makes the band 0.36 eV wide at half its height in the cold, and 0.44 eV at 300 K. The classical barrier to capture and the Huang–Rhys factor are too sensitive to the small forces that were left on the initial structure to be given. Any error in HSE06's gap passes into these energies. Stiff modes rule the phonons' mean energy, so a Huang–Rhys factor made from it would be a lower bound. The hole is taken from its band's edge, though by this method it first traps itself in this crystal, by 0.88 eV, which would lower the zero-phonon line by as much. In our tests in GaN, this method's emission peaks were 0.15 to 0.9 eV too low.", "F₂ is taken as no richer than at 1000 K and 1 bar, and all else is at 0 K. With the Fermi level less than 0.04 eV above the valence-band top its energy is below zero, so it would form until it had pushed the Fermi level back. The supercell's shape and volume were held, and the strain around this S reaches its images, so the formation energies may be too high or too low.", "The level (0/−1) lies inside r²SCAN's own conduction band, and would leave the gap if it moved with that edge to HSE06's. By this method, the last electron at a charge of −1 is bound hardly more deeply, if at all, than one that traps itself in the perfect crystal, which gains 1.33 eV with its self-interaction avoided. So it may belong or pass to the host, and that charge may not be stable. Each charge's spin was chosen at a k-point that splits degenerate levels, and in PBEsol unless another came close there or a triplet was run as above, so a higher one may be the true one. Only the nearest neighbours are listed, so longer bonds may be left out. In such a compound of Pd, HSE06's gap may be too wide as well as too narrow, and the levels' depths err with it. The edges' error also passes into the formation energies of charged states, and of those with a shallow or localised carrier.", "Another form of this crystal is 2 meV per atom lower, so this one may be unstable to a distortion that this supercell can't hold."]}, "run_times": {"this_property": ["Our DFT code, r²SCAN single point (9 atoms, 4×4×4 k-mesh): 6 s on 4 vCPUs (AMD EPYC).", "Our DFT code, HSE06 single point (9 atoms, 4×4×4 k-mesh): 11 s on 16 vCPUs (AMD EPYC).", "Our DFT code, r²SCAN single point with band energies (9 atoms, 5×5×5 k-mesh, bands at 4 k-points): 7 s on 4 vCPUs (AMD EPYC).", "Our DFT code, r²SCAN DFPT Γ-point phonons, permittivity and Born charges with their ground state (9 atoms, 5×5×5 k-mesh, further k-points of its own for the field's response): 17 s on 16 vCPUs (AMD EPYC).", "pydefect, finite-size charge corrections, 12 runs: 2 to 4 s each on 4 vCPUs, summing to 27 s.", "Our DFT code, r²SCAN relaxation of a supercell's atoms, to compare its spins, 2 runs (54 atoms, 1 k-point): 46 s (4 steps) and 6.4 min (spin-polarised, 6 steps) on 4 vCPUs (Intel Xeon).", "Its runs, timed or not, include those on the perfect crystal, and any on an element, but not those behind its hull of competing phases."]}}